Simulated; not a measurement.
{"formula": "NdCoSb3", "space_group": "Pbcm", "property": "Mössbauer parameters", "of": {"nucleus": "121Sb"}, "method": {"name": "r²SCAN", "program": "our DFT code", "known_error": "In our tests its isomer shifts missed 16 measured ones by 0.5 mm/s on average, and its quadrupole couplings missed 83 measured ones of various elements, three of them Sb's, by 10% in the median."}, "notes": ["The parameters are for atoms at rest. Velocities are for the γ ray of 37.13 keV. The coupling is eQVzz, for the ground level's tabulated quadrupole moment Q of −543 mb (Stone, IAEA, INDC(NDS)-0833, 2021). A site's number counts its element's sites in the structure's order.", "The hyperfine field rests on the calculated magnetic order, leaves out its orbital and dipolar parts, and isn't given as a value. At Sb in Pd₂MnSb it was 15% too large (Phys. Rev. C 13, OSTI 7362589).", "The isomer shift is against InSb, from the density at the nucleus by a straight line that is fitted to the measured shifts of 16 sites. In our tests that line put InSb itself at +0.47 mm/s, and not at zero. How well it ranks similar crystals hasn't been tested. Any hyperfine field from the 4f moments of Nd is left out.", "Spin–orbit coupling is left out, which can move the gradients at and beside Sb. In our tests it moved some heavy elements' by next to nothing, and Bi's in Bi₂Se₃ by over half.", "The gradients are those of the magnetic state, whose order, uneven filling of the orbitals or slight distortion can give a site a gradient or an asymmetry that the structure's symmetry forbids.", "Where the asymmetry is near 1, the signs and Vzz's axis say little.", "The remaining notes are on the crystal's structure and ground state.", "Nd is calculated as trivalent, with its 4f electrons held in the core, so their moment and levels are left out. Its PAW file is pslibrary's, regenerated with an added f projector that was set by agreement with VASP.", "r²SCAN puts the magnetic metals Cr, Fe and Co too low in energy beside many of their compounds, so one that has been made can seem unstable, most of all where that element is among its competing phases."], "caution": "The crystal's structure or ground state is in some doubt; see the notes after the results.", "structure": {"cell": {"a": 12.819, "b": 6.135, "c": 12.098}, "sites": [["Nd", "4c", 0.2006, 0.25, 0], ["Nd", "4d", 0.1967, 0.723, 0.25], ["Co", "8e", 0.4043, 0.54, 0.6353], ["Sb", "4c", 0.473, 0.25, 0], ["Sb", "4c", 0.7173, 0.25, 0], ["Sb", "4d", 0.289, 0.2311, 0.25], ["Sb", "4d", 0.4446, 0.6125, 0.25], ["Sb", "8e", 0.0024, 0.5142, 0.6243]], "relaxed_in": "r²SCAN", "starting_structure": "a calculated one from the Materials Project"}, "values": {"sites": {"Sb1": {"isomer_shift_mm_per_s": 0.24, "quadrupole_coupling_mm_per_s": -2.22, "Vzz_1e21_V_per_m2": 5.07, "asymmetry": 0.87, "Vzz_axis": "at 66° to its shortest bond (to Co)", "contact_hyperfine_field_T": null}, "Sb2": {"isomer_shift_mm_per_s": 0.8, "quadrupole_coupling_mm_per_s": -8.55, "Vzz_1e21_V_per_m2": 19.5, "asymmetry": 0.41, "Vzz_axis": "along a", "contact_hyperfine_field_T": null}, "Sb3": {"isomer_shift_mm_per_s": 0.73, "quadrupole_coupling_mm_per_s": -9.89, "Vzz_1e21_V_per_m2": 22.6, "asymmetry": 0.16, "Vzz_axis": "at 88° to its shortest bond (to Co)", "contact_hyperfine_field_T": null}, "Sb4": {"isomer_shift_mm_per_s": -0.16, "quadrupole_coupling_mm_per_s": 9.18, "Vzz_1e21_V_per_m2": -20.9, "asymmetry": 0.52, "Vzz_axis": "at 36° to its shortest bond (to Co)", "contact_hyperfine_field_T": null}, "Sb5": {"isomer_shift_mm_per_s": -1.06, "quadrupole_coupling_mm_per_s": 15.89, "Vzz_1e21_V_per_m2": -36.2, "asymmetry": 0.06, "Vzz_axis": "along a", "contact_hyperfine_field_T": null}}, "mean_isomer_shift_mm_per_s": -0.08}, "ground_state": {"method": "r²SCAN", "program": "our DFT code", "energy_above_hull_meV_per_atom": 64, "magnetic_order_without_4f_moments": "antiferromagnetic", "kind_of_order_is_decided_in_this_method": false}, "notes_on_the_results": {"notes": ["At Sb1 the calculation gives a contact hyperfine field of size 19.0 T.", "At Sb2 the calculation gives a contact hyperfine field of size 0.5 T.", "At Sb3 the calculation gives a contact hyperfine field of zero.", "At Sb4 the calculation gives a contact hyperfine field of zero.", "At Sb5 the calculation gives a contact hyperfine field of size 3.7 T.", "By Löwdin's projections, Sb3's valence shell holds 1.61 s and 3.67 p electrons, of which the p orbital along the axis of Vzz holds 1.08 electrons, and the two across it 1.29 each on average; Sb4's valence shell holds 1.68 s and 3.32 p electrons, of which the p orbital along the axis of Vzz holds 1.24 electrons, and the two across it 1.04 each on average; Sb5's valence shell holds 1.66 s and 3.41 p electrons, of which the p orbital along the axis of Vzz holds 1.39 electrons, and the two across it 1.01 each on average. These counts move charge from anions to cations, so they compare only between sites with like neighbours, and to about 0.03 electron. In our tests such counts followed large changes of a gradient, but not always those of about 10%. In a few test crystals an s electron was worth about −19 mm/s of shift, and a p electron +1.", "The remaining notes are on the crystal's structure and ground state.", "The magnetic order is undecided, since the lowest states are too close to rank with confidence. DFT often gives a metal weak moments, outside its 4f shells, that the real one lacks, so this one's may not be real. In the real crystal, ordered 4f spins can induce such weak moments, and set their order."]}, "run_times": {"this_property": ["Our DFT code, r²SCAN single point with electric field gradients, 2 runs (40 atoms, spin-polarised): 11 min (72 k-points) and 25 min (108 k-points) on 16 vCPUs (Intel Xeon).", "Our DFT code, r²SCAN single point (40 atoms, 108 k-points, spin-polarised): 15 min on 16 vCPUs (Intel Xeon).", "Together these used 13 vCPU-hours."]}}